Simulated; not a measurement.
{"formula": "Mg6Zn2In", "space_group": "Immm", "property": "optical response and colour of a metal", "method": {"name": "r²SCAN", "program": "dft", "known_error": "In our tests on 21 metals, its reflectance near 633 nm missed the measured one by 4 percentage points in the median, but by 19 to 28 in copper, TiN and AuAl₂, and in an earlier test by 38 in VN."}, "notes": ["The spectrum is that of independent particles, without local fields or spin–orbit coupling. The free electrons' damping isn't calculated, but taken as 0.1 eV. The transitions between bands are smeared by 0.1 eV, and their lifetimes, which would smooth peaks and dips, are left out.", "A reflectance is a flat surface's at normal incidence, and the colour is that of its mirror reflection in daylight. They and ε are means over polarisations. The film is free-standing and has that mean ε, and the sunlight is AM1.5G. The sphere is far smaller than the wavelength, and a value for a range is a mean over photon energy.", "The lowest plasmon is taken as the first energy at which ε₁ rises through zero with an ε₂ under 2, or under 5 if that zero is sharp. The strongest peak of energy loss can lie far higher. Over 8 eV ε₁ often grazes zero, so the plasmon can be many eV wide, and another zero could have counted. Its energy hasn't been tested against measurement."], "values": {"unscreened_plasma_energy_of_free_electrons_eV": 5.65, "least_unscreened_plasma_energy_over_polarisations_eV": 5.4, "polarisation_of_plasmon_and_onset": "none, as they are those of the mean ε", "lowest_plasmon_eV": 11.44, "interband_onset_eV": null, "reflectance_percent": {"450 nm": 85, "550 nm": 84, "633 nm": 84, "650 nm": 84}, "permittivity_at_633_nm": {"ε1": -31, "ε2": 19}, "interband_ε2": {"0.5 eV": 140, "0.75 eV": 95, "1 eV": 68, "1.25 eV": 49, "1.5 eV": 39, "2 eV": 17, "3 eV": 5.5, "5 eV": 1.2}, "plasmonic_quality_−ε1/ε2_at_633_nm": 1.6, "colour_CIELAB": {"L*": 93, "a*": 0, "b*": 0, "C*": 0}, "sunlight_absorbed_by_an_opaque_piece_percent": 17, "daylight_through_a_10_nm_film_percent": 17, "width_of_hyperbolic_range_eV": 0.0, "absorption_of_a_small_sphere_in_water_um2_per_um3": {"400 to 700 nm": 6.7, "700 to 1350 nm": 1.9}, "mean_interband_ε2_from_800_to_2500_nm": 72}, "structure": {"cell": {"a": 8.555, "b": 8.979, "c": 9.754}, "sites": [["Mg", "8l", 0, 0.2081, 0.1744], ["Mg", "8m", 0.2954, 0, 0.2508], ["Mg", "8n", 0.3098, 0.2825, 0], ["Zn", "4e", 0.1527, 0, 0], ["Zn", "4i", 0, 0, 0.3737], ["In", "2b", 0, 0.5, 0.5], ["In", "2d", 0.5, 0, 0.5]], "relaxed_in": "r²SCAN", "starting_structure": "a calculated one from the Alexandria database"}, "ground_state": {"method": "r²SCAN", "program": "dft", "energy_above_hull_meV_per_atom": 30, "magnetic_order": "none"}, "notes_on_the_results": {"notes": ["The free electrons' plasma energy is 5.65 eV (5.8 along a, 5.4 along b and 5.8 along c). With the transitions between bands, the lowest plasmon lies at 11.44 eV, where the mean ε₁ rises through zero and ε₂, with the free electrons' part, is 0.18.", "The mean ε₂ of the transitions between bands is already over 1 at 0.3 eV, the lowest energy that is looked at, so no onset is given. A clear window, in which it stays under 1 just above the plasmon, is looked for only where the plasmon lies under 5 eV.", "At 633 nm, depending on the polarisation, it reflects 88% along a, 78% along b and 85% along c, a contrast of 10 points.", "The absorption of a small sphere of it in water has no strong, clear peak between 0.5 and 5 eV, but rises to 212 μm² per μm³ by 5 eV. The sphere's plasmon needs ε₁ near −3.5 and a small ε₂."]}, "run_times": {"this_property": ["r²SCAN single point with independent-particle optics (18 atoms, 192 k-points, 48-point k-mesh for the optics, 206 bands, k·p interpolation between the k-points): 59 s on 16 vCPUs (AMD EPYC)."]}}